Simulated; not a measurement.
{"material": "amorphous Ge₀.₆Ba₀.₄O₁.₆ on 4H-SiC", "family": "amorphous insulators on GaN and silicon carbide", "design": {"channel": "4H-SiC", "host": "Ge", "guest": "Ba", "share": 0.4, "nitrogen": 0}, "what": "one periodic stack of amorphous Ge₀.₆Ba₀.₄O₁.₆ and 4H-SiC(0001), with two interfaces", "formula": "Ba15C120Ge23H24O73Si120", "method": "Quenched from the melt with the learned potential PET-MAD, and partly relaxed in r²SCAN with the channel's inner planes held. The barriers use this stack's line-up, HSE06 edges for the channel, and dielectric-dependent PBE0 edges for the vibrating glass. The channel is two mirrored halves, whose backs are capped with hydrogen and face each other across a gap.", "check_against_measurements": {"summary": "Barriers for holes were compared with 18 photoemission values from three groups, mostly of simple oxides on GaN. A change of insulator within one group's values was 0.63 eV off, against 1.03 eV for predicting no change, but among the metal oxides alone it was hardly better than predicting no change. Barriers for electrons failed the same check (1.6 eV off, no better than no change), and oxynitrides, the interface's own dipole and the other properties are unchecked.", "properties": {"barrier for holes": {"bar": "missed, with an error in a change of 0.63 eV, where 0.5 was allowed and predicting no change gives 1.03", "least_change_taken_as_resolved": "0.65 eV"}}, "failed": {"barrier for electrons": "an error in a change of 1.63 eV, against a bar of 0.50 and 1.60 for predicting no change"}}, "known_limit": "Against 12 measured cases on GaN and SiC, ten of this method's conduction edges were within about 0.8 eV, as often high as low. MgO's was about 3 eV too low, and that of an oxide of Al and Ti 1.5 eV too high. So a change in the barrier for electrons between insulators was no better than predicting none.", "caveats": ["By our own rule, a cell is partly crystallised if its cations' strongest Bragg peak is over half a perfect crystal's. Glassy ones have 0.15 to 0.4 of it, and some lie between.", "The hybrid's gaps of these glasses can miss those of real films by about 2 eV either way. Silica's is 9.9 eV against a measured 8.9 (Afanas'ev and Stesmans, 2000), and MgO's barriers on GaN are 2.3 eV for holes and 0.1 for electrons, against a measured 1.2 and 2.8 (Supardan and colleagues, 2019)."], "quench_ps": 13.8, "partly_crystallised": false, "strongest_bragg_peak_of_the_cations": 0.208, "barriers_ev": {"electrons": 0.529, "holes": 2.392}, "r2scan_gap_at_one_k_point_ev": 2.505, "largest_force_left_ev_angstrom": 0.264, "structure_from_learned_potential": {"lattice_angstrom": [[9.228, 5.328, 0.0], [-9.228, 5.328, 0.0], [0.0, 0.0, 47.316]], "sites_fractional": [["Si", 0.0039, 0.5045, 0.5793], ["Si", 0.1713, 0.8336, 0.579], ["Si", 0.0046, 0.0062, 0.5824], ["Si", 0.175, 0.3407, 0.5799], ["Si", 0.3365, 0.6688, 0.5773], ["Si", 0.3389, 0.1715, 0.5805], ["Si", 0.4999, 0.5019, 0.5785], ["Si", 0.6687, 0.834, 0.5774], ["Si", 0.5001, 0.0003, 0.5786], ["Si", 0.6695, 0.3335, 0.5802], ["Si", 0.827, 0.6649, 0.5815], ["Si", 0.8316, 0.1641, 0.5772], ["C", 0.1689, 0.6674, 0.565], ["C", 0.335, 0.0017, 0.5661], ["C", 0.1706, 0.1713, 0.5669], ["C", 0.3366, 0.5032, 0.5649], ["C", 0.502, 0.8354, 0.5651], ["C", 0.5053, 0.3376, 0.5664], ["C", 0.6668, 0.6671, 0.5657], ["C", 0.8363, 0.0003, 0.5654], ["C", 0.6661, 0.1673, 0.5654], ["C", 0.8352, 0.5023, 0.5672], ["C", 0.9996, 0.833, 0.5687], ["C", 0.0017, 0.3347, 0.5673], ["Si", 0.1667, 0.6668, 0.5255], ["Si", 0.3334, 0.0004, 0.5262], ["Si", 0.1671, 0.1673, 0.5269], ["Si", 0.3338, 0.5, 0.5255], ["Si", 0.5002, 0.8338, 0.5255], ["Si", 0.5009, 0.3339, 0.5264], ["Si", 0.667, 0.6666, 0.5259], ["Si", 0.8345, 0.0, 0.5259], ["Si", 0.666, 0.1668, 0.5258], ["Si", 0.8335, 0.5008, 0.5266], ["Si", 0.9996, 0.8333, 0.5273], ["Si", 0.0005, 0.3335, 0.5264], ["C", 0.1667, 0.5, 0.5128], ["C", 0.3333, 0.8333, 0.5128], ["C", 0.1667, 1.0, 0.5128], ["C", 0.3333, 0.3333, 0.5128], ["C", 0.5, 0.6667, 0.5128], ["C", 0.5, 0.1667, 0.5128], ["C", 0.6667, 0.5, 0.5128], ["C", 0.8333, 0.8333, 0.5128], ["C", 0.6667, 1.0, 0.5128], ["C", 0.8333, 0.3333, 0.5128], ["C", 0.0, 0.6667, 0.5128], ["C", 0.0, 0.1667, 0.5128], ["Si", 0.1667, 0.5, 0.4727], ["Si", 0.3333, 0.8333, 0.4727], ["Si", 0.1667, 1.0, 0.4727], ["Si", 0.3333, 0.3333, 0.4727], ["Si", 0.5, 0.6667, 0.4727], ["Si", 0.5, 0.1667, 0.4727], ["Si", 0.6667, 0.5, 0.4727], ["Si", 0.8333, 0.8333, 0.4727], ["Si", 0.6667, 1.0, 0.4727], ["Si", 0.8333, 0.3333, 0.4727], ["Si", 0.0, 0.6667, 0.4727], ["Si", 0.0, 0.1667, 0.4727], ["C", 0.1667, 0.6667, 0.4594], ["C", 0.3333, 0.0, 0.4594], ["C", 0.1667, 0.1667, 0.4594], ["C", 0.3333, 0.5, 0.4594], ["C", 0.5, 0.8333, 0.4594], ["C", 0.5, 0.3333, 0.4594], ["C", 0.6667, 0.6667, 0.4594], ["C", 0.8333, 0.0, 0.4594], ["C", 0.6667, 0.1667, 0.4594], ["C", 0.8333, 0.5, 0.4594], ["C", 0.0, 0.8333, 0.4594], ["C", 0.0, 0.3333, 0.4594], ["Si", 0.1667, 0.6667, 0.4195], ["Si", 0.3333, 0.0, 0.4195], ["Si", 0.1667, 0.1667, 0.4195], ["Si", 0.3333, 0.5, 0.4195], ["Si", 0.5, 0.8333, 0.4195], ["Si", 0.5, 0.3333, 0.4195], ["Si", 0.6667, 0.6667, 0.4195], ["Si", 0.8333, 0.0, 0.4195], ["Si", 0.6667, 0.1667, 0.4195], ["Si", 0.8333, 0.5, 0.4195], ["Si", 0.0, 0.8333, 0.4195], ["Si", 0.0, 0.3333, 0.4195], ["C", 1.0, 0.5, 0.4063], ["C", 0.1667, 0.8333, 0.4063], ["C", 0.0, 0.0, 0.4063], ["C", 0.1667, 0.3333, 0.4063], ["C", 0.3333, 0.6667, 0.4063], ["C", 0.3333, 0.1667, 0.4063], ["C", 0.5, 0.5, 0.4063], ["C", 0.6667, 0.8333, 0.4063], ["C", 0.5, 1.0, 0.4063], ["C", 0.6667, 0.3333, 0.4063], ["C", 0.8333, 0.6667, 0.4063], ["C", 0.8333, 0.1667, 0.4063], ["Si", 1.0, 0.5, 0.3663], ["Si", 0.1667, 0.8333, 0.3663], ["Si", 0.0, 0.0, 0.3663], ["Si", 0.1667, 0.3333, 0.3663], ["Si", 0.3333, 0.6667, 0.3663], ["Si", 0.3333, 0.1667, 0.3663], ["Si", 0.5, 0.5, 0.3663], ["Si", 0.6667, 0.8333, 0.3663], ["Si", 0.5, 1.0, 0.3663], ["Si", 0.6667, 0.3333, 0.3663], ["Si", 0.8333, 0.6667, 0.3663], ["Si", 0.8333, 0.1667, 0.3663], ["C", 0.1667, 0.6667, 0.353], ["C", 0.3333, 0.0, 0.353], ["C", 0.1667, 0.1667, 0.353], ["C", 0.3333, 0.5, 0.353], ["C", 0.5, 0.8333, 0.353], ["C", 0.5, 0.3333, 0.353], ["C", 0.6667, 0.6667, 0.353], ["C", 0.8333, 0.0, 0.353], ["C", 0.6667, 0.1667, 0.353], ["C", 0.8333, 0.5, 0.353], ["C", 0.0, 0.8333, 0.353], ["C", 0.0, 0.3333, 0.353], ["H", 0.1667, 0.6667, 0.3304], ["H", 0.3333, 0.0, 0.3304], ["H", 0.1667, 0.1667, 0.3304], ["H", 0.3333, 0.5, 0.3304], ["H", 0.5, 0.8333, 0.3304], ["H", 0.5, 0.3333, 0.3304], ["H", 0.6667, 0.6667, 0.3304], ["H", 0.8333, 0.0, 0.3304], ["H", 0.6667, 0.1667, 0.3304], ["H", 0.8333, 0.5, 0.3304], ["H", 0.0, 0.8333, 0.3304], ["H", 0.0, 0.3333, 0.3304], ["Si", 0.998, 0.5016, 0.0], ["Si", 0.1684, 0.8358, 0.0001], ["Si", 0.9994, 0.0019, 0.9996], ["Si", 0.1667, 0.3337, 0.9999], ["Si", 0.3332, 0.6691, 0.0007], ["Si", 0.3331, 0.1647, 0.0008], ["Si", 0.5013, 0.506, 0.9996], ["Si", 0.665, 0.832, 1.0], ["Si", 0.4999, 0.0003, 0.0006], ["Si", 0.6689, 0.3388, 0.9991], ["Si", 0.8337, 0.6692, 0.0013], ["Si", 0.8336, 0.1681, 0.9998], ["C", 0.1657, 0.6677, 0.0129], ["C", 0.334, 0.0001, 0.0143], ["C", 0.167, 0.1672, 0.0132], ["C", 0.3324, 0.5006, 0.0131], ["C", 0.5007, 0.8349, 0.0138], ["C", 0.5, 0.336, 0.012], ["C", 0.6669, 0.6682, 0.0139], ["C", 0.8321, 0.0004, 0.0128], ["C", 0.6674, 0.1698, 0.0121], ["C", 0.833, 0.5016, 0.0141], ["C", 0.0016, 0.8368, 0.0128], ["C", 0.0003, 0.335, 0.013], ["Si", 0.1664, 0.6668, 0.0531], ["Si", 0.3333, 0.9997, 0.0537], ["Si", 0.1666, 0.1666, 0.0532], ["Si", 0.333, 0.4999, 0.0531], ["Si", 0.5002, 0.8337, 0.0534], ["Si", 0.5002, 0.3342, 0.0528], ["Si", 0.6665, 0.6668, 0.0535], ["Si", 0.833, 0.9999, 0.053], ["Si", 0.667, 0.1675, 0.0529], ["Si", 0.8331, 0.4999, 0.0535], ["Si", 0.0005, 0.8343, 0.0531], ["Si", 0.0001, 0.3337, 0.0531], ["C", 0.1667, 0.5, 0.0664], ["C", 0.3333, 0.8333, 0.0664], ["C", 0.1667, 1.0, 0.0664], ["C", 0.3333, 0.3333, 0.0664], ["C", 0.5, 0.6667, 0.0664], ["C", 0.5, 0.1667, 0.0664], ["C", 0.6667, 0.5, 0.0664], ["C", 0.8333, 0.8333, 0.0664], ["C", 0.6667, 1.0, 0.0664], ["C", 0.8333, 0.3333, 0.0664], ["C", 0.0, 0.6667, 0.0664], ["C", 0.0, 0.1667, 0.0664], ["Si", 0.1667, 0.5, 0.1064], ["Si", 0.3333, 0.8333, 0.1064], ["Si", 0.1667, 1.0, 0.1064], ["Si", 0.3333, 0.3333, 0.1064], ["Si", 0.5, 0.6667, 0.1064], ["Si", 0.5, 0.1667, 0.1064], ["Si", 0.6667, 0.5, 0.1064], ["Si", 0.8333, 0.8333, 0.1064], ["Si", 0.6667, 1.0, 0.1064], ["Si", 0.8333, 0.3333, 0.1064], ["Si", 0.0, 0.6667, 0.1064], ["Si", 0.0, 0.1667, 0.1064], ["C", 0.1667, 0.6667, 0.1198], ["C", 0.3333, 0.0, 0.1198], ["C", 0.1667, 0.1667, 0.1198], ["C", 0.3333, 0.5, 0.1198], ["C", 0.5, 0.8333, 0.1198], ["C", 0.5, 0.3333, 0.1198], ["C", 0.6667, 0.6667, 0.1198], ["C", 0.8333, 0.0, 0.1198], ["C", 0.6667, 0.1667, 0.1198], ["C", 0.8333, 0.5, 0.1198], ["C", 0.0, 0.8333, 0.1198], ["C", 0.0, 0.3333, 0.1198], ["Si", 0.1667, 0.6667, 0.1597], ["Si", 0.3333, 0.0, 0.1597], ["Si", 0.1667, 0.1667, 0.1597], ["Si", 0.3333, 0.5, 0.1597], ["Si", 0.5, 0.8333, 0.1597], ["Si", 0.5, 0.3333, 0.1597], ["Si", 0.6667, 0.6667, 0.1597], ["Si", 0.8333, 0.0, 0.1597], ["Si", 0.6667, 0.1667, 0.1597], ["Si", 0.8333, 0.5, 0.1597], ["Si", 0.0, 0.8333, 0.1597], ["Si", 0.0, 0.3333, 0.1597], ["C", 1.0, 0.5, 0.1728], ["C", 0.1667, 0.8333, 0.1728], ["C", 0.0, 0.0, 0.1728], ["C", 0.1667, 0.3333, 0.1728], ["C", 0.3333, 0.6667, 0.1728], ["C", 0.3333, 0.1667, 0.1728], ["C", 0.5, 0.5, 0.1728], ["C", 0.6667, 0.8333, 0.1728], ["C", 0.5, 1.0, 0.1728], ["C", 0.6667, 0.3333, 0.1728], ["C", 0.8333, 0.6667, 0.1728], ["C", 0.8333, 0.1667, 0.1728], ["Si", 1.0, 0.5, 0.2129], ["Si", 0.1667, 0.8333, 0.2129], ["Si", 0.0, 0.0, 0.2129], ["Si", 0.1667, 0.3333, 0.2129], ["Si", 0.3333, 0.6667, 0.2129], ["Si", 0.3333, 0.1667, 0.2129], ["Si", 0.5, 0.5, 0.2129], ["Si", 0.6667, 0.8333, 0.2129], ["Si", 0.5, 1.0, 0.2129], ["Si", 0.6667, 0.3333, 0.2129], ["Si", 0.8333, 0.6667, 0.2129], ["Si", 0.8333, 0.1667, 0.2129], ["C", 0.1667, 0.6667, 0.2262], ["C", 0.3333, 0.0, 0.2262], ["C", 0.1667, 0.1667, 0.2262], ["C", 0.3333, 0.5, 0.2262], ["C", 0.5, 0.8333, 0.2262], ["C", 0.5, 0.3333, 0.2262], ["C", 0.6667, 0.6667, 0.2262], ["C", 0.8333, 0.0, 0.2262], ["C", 0.6667, 0.1667, 0.2262], ["C", 0.8333, 0.5, 0.2262], ["C", 0.0, 0.8333, 0.2262], ["C", 0.0, 0.3333, 0.2262], ["H", 0.1667, 0.6667, 0.2488], ["H", 0.3333, 0.0, 0.2488], ["H", 0.1667, 0.1667, 0.2488], ["H", 0.3333, 0.5, 0.2488], ["H", 0.5, 0.8333, 0.2488], ["H", 0.5, 0.3333, 0.2488], ["H", 0.6667, 0.6667, 0.2488], ["H", 0.8333, 0.0, 0.2488], ["H", 0.6667, 0.1667, 0.2488], ["H", 0.8333, 0.5, 0.2488], ["H", 0.0, 0.8333, 0.2488], ["H", 0.0, 0.3333, 0.2488], ["Ba", 0.5032, 0.1978, 0.7262], ["O", 0.79, 0.6452, 0.6162], ["O", 0.0823, 0.7052, 0.8239], ["O", 0.1926, 0.824, 0.6135], ["O", 0.8336, 0.5464, 0.9151], ["Ba", 0.2713, 0.8861, 0.8603], ["Ge", 0.1425, 0.0934, 0.8399], ["O", 0.9835, 0.5034, 0.9654], ["O", 0.5239, 0.1984, 0.7857], ["O", 0.5735, 0.3836, 0.8795], ["O", 0.7355, 0.4716, 0.8076], ["O", 0.6617, 0.9461, 0.86], ["Ge", 0.5643, 0.3831, 0.7932], ["O", 0.4234, 0.6506, 0.8617], ["O", 0.5889, 0.1656, 0.6683], ["O", 0.0125, 0.6511, 0.7674], ["Ge", 0.1038, 0.6116, 0.7965], ["O", 0.4011, 0.9123, 0.8057], ["O", 0.4888, 0.427, 0.7655], ["O", 0.7247, 0.9387, 0.7137], ["O", 0.7665, 0.2043, 0.7096], ["O", 0.847, 0.4434, 0.666], ["Ge", 0.3369, 0.9931, 0.9495], ["Ge", 0.9118, 0.5299, 0.74], ["O", 0.4708, 0.9506, 0.7046], ["Ge", 0.6462, 0.0302, 0.6931], ["O", 0.2701, 0.3515, 0.6625], ["O", 0.6515, 0.8158, 0.9655], ["O", 0.4413, 0.3556, 0.8218], ["O", 0.2629, 0.174, 0.7063], ["O", 0.0087, 0.0189, 0.616], ["Ba", 0.0994, 0.3721, 0.8703], ["Ge", 0.4712, 0.8132, 0.7856], ["Ge", 0.9191, 0.627, 0.675], ["O", 0.7993, 0.6943, 0.6712], ["Ba", 0.235, 0.3797, 0.7844], ["O", 0.095, 0.7273, 0.6613], ["Ge", 0.7193, 0.9305, 0.7515], ["O", 0.0318, 0.9292, 0.8566], ["O", 0.319, 0.4708, 0.7212], ["Ba", 0.6596, 0.1282, 0.8968], ["O", 0.5108, 0.9916, 0.6139], ["Ba", 0.2819, 0.6985, 0.718], ["O", 0.2236, 0.5731, 0.6579], ["O", 0.3337, 0.147, 0.9661], ["Ba", 0.8422, 0.5329, 0.863], ["O", 0.8374, 0.6668, 0.9669], ["O", 0.8067, 0.8313, 0.7588], ["Ba", 0.8733, 0.7631, 0.8071], ["Ba", 0.2048, 0.038, 0.6499], ["Ba", 0.8495, 0.8735, 0.8978], ["O", 0.3577, 0.1778, 0.6137], ["Ge", 0.9977, 0.1701, 0.9494], ["O", 0.8534, 0.3067, 0.8665], ["Ge", 0.662, 0.9865, 0.6269], ["O", 0.3653, 0.0329, 0.9147], ["O", 0.8449, 0.1698, 0.9649], ["O", 0.6822, 0.3607, 0.9642], ["O", 0.5019, 0.5253, 0.965], ["Ba", 0.4157, 0.3242, 0.9223], ["O", 0.2806, 0.194, 0.8659], ["Ge", 0.8408, 0.5203, 0.9497], ["Ge", 0.355, 0.0343, 0.7899], ["Ge", 0.4651, 0.2735, 0.8528], ["O", 0.342, 0.6749, 0.9663], ["Ge", 0.9265, 0.2418, 0.7271], ["O", 0.8109, 0.145, 0.612], ["O", 0.0361, 0.4314, 0.8045], ["O", 0.2204, 0.0432, 0.8107], ["O", 0.7206, 0.7189, 0.8533], ["O", 0.719, 0.0028, 0.6615], ["Ge", 0.6652, 0.328, 0.651], ["O", 0.5182, 0.7675, 0.7516], ["O", 0.5853, 0.4307, 0.6596], ["O", 0.182, 0.8482, 0.9652], ["O", 0.218, 0.666, 0.8924], ["O", 0.9971, 0.015, 0.9647], ["O", 0.5143, 0.6365, 0.6583], ["O", 0.5481, 0.7427, 0.8099], ["Ge", 0.4875, 0.6776, 0.9478], ["O", 0.5075, 0.1382, 0.8478], ["Ge", 0.2438, 0.3232, 0.6992], ["O", 0.0211, 0.52, 0.6143], ["Ba", 0.6081, 0.61, 0.7225], ["O", 0.5329, 0.8064, 0.9173], ["O", 0.7301, 0.4477, 0.7387], ["Ge", 0.3815, 0.6765, 0.8964], ["O", 0.1962, 0.3759, 0.614], ["O", 0.0463, 0.2384, 0.7017], ["O", 0.3319, 0.6671, 0.6127], ["O", 0.0729, 0.196, 0.8271], ["O", 0.4922, 0.5145, 0.6137], ["Ba", 0.9853, 0.2907, 0.6507], ["Ge", 0.3429, 0.5143, 0.6388], ["O", 0.9116, 0.1246, 0.754], ["Ge", 0.5949, 0.7731, 0.8462], ["O", 0.0036, 0.4282, 0.7362], ["Ba", 0.0521, 0.951, 0.7328], ["O", 0.6649, 0.8362, 0.6125], ["O", 0.2778, 0.6607, 0.7803], ["O", 0.988, 0.1587, 0.9136], ["O", 0.1557, 0.3178, 0.9649], ["O", 0.6452, 0.9929, 0.778], ["O", 0.4905, 0.0007, 0.9659], ["Ba", 0.7659, 0.2009, 0.8166], ["O", 0.3783, 0.5422, 0.9195], ["Ge", 0.6507, 0.6045, 0.6427], ["Ge", 0.1709, 0.6665, 0.6324], ["O", 0.6871, 0.3294, 0.6145], ["O", 0.2819, 0.9846, 0.7564], ["O", 0.9768, 0.6626, 0.7115]]}, "structure_after_r2scan": {"lattice_angstrom": [[9.228, 5.328, 0.0], [-9.228, 5.328, 0.0], [0.0, 0.0, 47.316]], "sites_fractional": [["Si", 0.0011, 0.502, 0.5791], ["Si", 0.1695, 0.8316, 0.5789], ["Si", 0.0036, 0.0049, 0.5823], ["Si", 0.1727, 0.3383, 0.5798], ["Si", 0.3344, 0.6668, 0.5773], ["Si", 0.3377, 0.1701, 0.5801], ["Si", 0.4979, 0.5002, 0.5782], ["Si", 0.6672, 0.8321, 0.5772], ["Si", 0.4985, 0.9982, 0.5785], ["Si", 0.6671, 0.332, 0.5796], ["Si", 0.8251, 0.6633, 0.5813], ["Si", 0.8292, 0.1618, 0.5775], ["C", 0.1671, 0.6655, 0.5649], ["C", 0.3334, 0.0, 0.5661], ["C", 0.1693, 0.1698, 0.5668], ["C", 0.3344, 0.5014, 0.5648], ["C", 0.5003, 0.8333, 0.565], ["C", 0.5035, 0.3364, 0.5661], ["C", 0.6652, 0.6657, 0.5655], ["C", 0.835, 0.9989, 0.5655], ["C", 0.6646, 0.1657, 0.5654], ["C", 0.8334, 0.501, 0.567], ["C", 0.9985, 0.8317, 0.5687], ["C", 0.9993, 0.3323, 0.5674], ["Si", 0.1665, 0.6664, 0.5255], ["Si", 0.3333, 0.0, 0.5262], ["Si", 0.167, 0.1671, 0.5268], ["Si", 0.3335, 0.4998, 0.5255], ["Si", 0.4998, 0.8333, 0.5255], ["Si", 0.5007, 0.3339, 0.5262], ["Si", 0.6667, 0.6663, 0.5258], ["Si", 0.8343, 0.9998, 0.526], ["Si", 0.6657, 0.1664, 0.5258], ["Si", 0.8333, 0.5006, 0.5265], ["Si", 0.9993, 0.8329, 0.5272], ["Si", 0.9999, 0.3328, 0.5264], ["C", 0.1667, 0.5, 0.5128], ["C", 0.3333, 0.8333, 0.5128], ["C", 0.1667, 1.0, 0.5128], ["C", 0.3333, 0.3333, 0.5128], ["C", 0.5, 0.6667, 0.5128], ["C", 0.5, 0.1667, 0.5128], ["C", 0.6667, 0.5, 0.5128], ["C", 0.8333, 0.8333, 0.5128], ["C", 0.6667, 1.0, 0.5128], ["C", 0.8333, 0.3333, 0.5128], ["C", 0.0, 0.6667, 0.5128], ["C", 0.0, 0.1667, 0.5128], ["Si", 0.1667, 0.5, 0.4727], ["Si", 0.3333, 0.8333, 0.4727], ["Si", 0.1667, 1.0, 0.4727], ["Si", 0.3333, 0.3333, 0.4727], ["Si", 0.5, 0.6667, 0.4727], ["Si", 0.5, 0.1667, 0.4727], ["Si", 0.6667, 0.5, 0.4727], ["Si", 0.8333, 0.8333, 0.4727], ["Si", 0.6667, 1.0, 0.4727], ["Si", 0.8333, 0.3333, 0.4727], ["Si", 0.0, 0.6667, 0.4727], ["Si", 0.0, 0.1667, 0.4727], ["C", 0.1667, 0.6667, 0.4594], ["C", 0.3333, 0.0, 0.4594], ["C", 0.1667, 0.1667, 0.4594], ["C", 0.3333, 0.5, 0.4594], ["C", 0.5, 0.8333, 0.4594], ["C", 0.5, 0.3333, 0.4594], ["C", 0.6667, 0.6667, 0.4594], ["C", 0.8333, 0.0, 0.4594], ["C", 0.6667, 0.1667, 0.4594], ["C", 0.8333, 0.5, 0.4594], ["C", 0.0, 0.8333, 0.4594], ["C", 0.0, 0.3333, 0.4594], ["Si", 0.1667, 0.6667, 0.4195], ["Si", 0.3333, 0.0, 0.4195], ["Si", 0.1667, 0.1667, 0.4195], ["Si", 0.3333, 0.5, 0.4195], ["Si", 0.5, 0.8333, 0.4195], ["Si", 0.5, 0.3333, 0.4195], ["Si", 0.6667, 0.6667, 0.4195], ["Si", 0.8333, 0.0, 0.4195], ["Si", 0.6667, 0.1667, 0.4195], ["Si", 0.8333, 0.5, 0.4195], ["Si", 0.0, 0.8333, 0.4195], ["Si", 0.0, 0.3333, 0.4195], ["C", 1.0, 0.5, 0.4063], ["C", 0.1667, 0.8333, 0.4063], ["C", 0.0, 0.0, 0.4063], ["C", 0.1667, 0.3333, 0.4063], ["C", 0.3333, 0.6667, 0.4063], ["C", 0.3333, 0.1667, 0.4063], ["C", 0.5, 0.5, 0.4063], ["C", 0.6667, 0.8333, 0.4063], ["C", 0.5, 1.0, 0.4063], ["C", 0.6667, 0.3333, 0.4063], ["C", 0.8333, 0.6667, 0.4063], ["C", 0.8333, 0.1667, 0.4063], ["Si", 1.0, 0.5, 0.3663], ["Si", 0.1667, 0.8333, 0.3663], ["Si", 0.0, 0.0, 0.3663], ["Si", 0.1667, 0.3333, 0.3663], ["Si", 0.3333, 0.6667, 0.3663], ["Si", 0.3333, 0.1667, 0.3663], ["Si", 0.5, 0.5, 0.3663], ["Si", 0.6667, 0.8333, 0.3663], ["Si", 0.5, 1.0, 0.3663], ["Si", 0.6667, 0.3333, 0.3663], ["Si", 0.8333, 0.6667, 0.3663], ["Si", 0.8333, 0.1667, 0.3663], ["C", 0.1667, 0.6667, 0.353], ["C", 0.3333, 0.0, 0.353], ["C", 0.1667, 0.1667, 0.353], ["C", 0.3333, 0.5, 0.353], ["C", 0.5, 0.8333, 0.353], ["C", 0.5, 0.3333, 0.353], ["C", 0.6667, 0.6667, 0.353], ["C", 0.8333, 0.0, 0.353], ["C", 0.6667, 0.1667, 0.353], ["C", 0.8333, 0.5, 0.353], ["C", 0.0, 0.8333, 0.353], ["C", 0.0, 0.3333, 0.353], ["H", 0.1667, 0.6667, 0.3304], ["H", 0.3333, 0.0, 0.3304], ["H", 0.1667, 0.1667, 0.3304], ["H", 0.3333, 0.5, 0.3304], ["H", 0.5, 0.8333, 0.3304], ["H", 0.5, 0.3333, 0.3304], ["H", 0.6667, 0.6667, 0.3304], ["H", 0.8333, 0.0, 0.3304], ["H", 0.6667, 0.1667, 0.3304], ["H", 0.8333, 0.5, 0.3304], ["H", 0.0, 0.8333, 0.3304], ["H", 0.0, 0.3333, 0.3304], ["Si", 0.9977, 0.4998, 0.9998], ["Si", 0.1675, 0.8339, 0.9999], ["Si", 0.9983, 0.9982, 0.0004], ["Si", 0.1641, 0.3303, 0.9993], ["Si", 0.3324, 0.6672, 0.0004], ["Si", 0.3322, 0.1632, 0.0004], ["Si", 0.5009, 0.5032, 0.0001], ["Si", 0.6634, 0.83, 0.9999], ["Si", 0.4994, 0.9986, 0.0006], ["Si", 0.6681, 0.3371, 0.999], ["Si", 0.8329, 0.668, 0.0013], ["Si", 0.8322, 0.1656, 0.9998], ["C", 0.1651, 0.666, 0.0126], ["C", 0.3332, 0.9988, 0.0141], ["C", 0.1665, 0.1656, 0.0131], ["C", 0.331, 0.4981, 0.0127], ["C", 0.4995, 0.8333, 0.0138], ["C", 0.4994, 0.3337, 0.012], ["C", 0.6666, 0.6668, 0.014], ["C", 0.831, 0.9982, 0.013], ["C", 0.6667, 0.1685, 0.012], ["C", 0.8326, 0.5002, 0.0138], ["C", 0.001, 0.834, 0.0131], ["C", 0.9993, 0.3335, 0.0128], ["Si", 0.1663, 0.6665, 0.053], ["Si", 0.333, 0.9994, 0.0535], ["Si", 0.1667, 0.1665, 0.0531], ["Si", 0.3325, 0.4992, 0.0529], ["Si", 0.5, 0.8334, 0.0533], ["Si", 0.5001, 0.3336, 0.0528], ["Si", 0.6666, 0.6667, 0.0534], ["Si", 0.8325, 0.9993, 0.053], ["Si", 0.6669, 0.1672, 0.0528], ["Si", 0.8329, 0.4996, 0.0533], ["Si", 0.0004, 0.8337, 0.0532], ["Si", 0.0, 0.3335, 0.0529], ["C", 0.1667, 0.5, 0.0664], ["C", 0.3333, 0.8333, 0.0664], ["C", 0.1667, 1.0, 0.0664], ["C", 0.3333, 0.3333, 0.0664], ["C", 0.5, 0.6667, 0.0664], ["C", 0.5, 0.1667, 0.0664], ["C", 0.6667, 0.5, 0.0664], ["C", 0.8333, 0.8333, 0.0664], ["C", 0.6667, 1.0, 0.0664], ["C", 0.8333, 0.3333, 0.0664], ["C", 0.0, 0.6667, 0.0664], ["C", 0.0, 0.1667, 0.0664], ["Si", 0.1667, 0.5, 0.1064], ["Si", 0.3333, 0.8333, 0.1064], ["Si", 0.1667, 1.0, 0.1064], ["Si", 0.3333, 0.3333, 0.1064], ["Si", 0.5, 0.6667, 0.1064], ["Si", 0.5, 0.1667, 0.1064], ["Si", 0.6667, 0.5, 0.1064], ["Si", 0.8333, 0.8333, 0.1064], ["Si", 0.6667, 1.0, 0.1064], ["Si", 0.8333, 0.3333, 0.1064], ["Si", 0.0, 0.6667, 0.1064], ["Si", 0.0, 0.1667, 0.1064], ["C", 0.1667, 0.6667, 0.1198], ["C", 0.3333, 0.0, 0.1198], ["C", 0.1667, 0.1667, 0.1198], ["C", 0.3333, 0.5, 0.1198], ["C", 0.5, 0.8333, 0.1198], ["C", 0.5, 0.3333, 0.1198], ["C", 0.6667, 0.6667, 0.1198], ["C", 0.8333, 0.0, 0.1198], ["C", 0.6667, 0.1667, 0.1198], ["C", 0.8333, 0.5, 0.1198], ["C", 0.0, 0.8333, 0.1198], ["C", 0.0, 0.3333, 0.1198], ["Si", 0.1667, 0.6667, 0.1597], ["Si", 0.3333, 0.0, 0.1597], ["Si", 0.1667, 0.1667, 0.1597], ["Si", 0.3333, 0.5, 0.1597], ["Si", 0.5, 0.8333, 0.1597], ["Si", 0.5, 0.3333, 0.1597], ["Si", 0.6667, 0.6667, 0.1597], ["Si", 0.8333, 0.0, 0.1597], ["Si", 0.6667, 0.1667, 0.1597], ["Si", 0.8333, 0.5, 0.1597], ["Si", 0.0, 0.8333, 0.1597], ["Si", 0.0, 0.3333, 0.1597], ["C", 1.0, 0.5, 0.1728], ["C", 0.1667, 0.8333, 0.1728], ["C", 0.0, 0.0, 0.1728], ["C", 0.1667, 0.3333, 0.1728], ["C", 0.3333, 0.6667, 0.1728], ["C", 0.3333, 0.1667, 0.1728], ["C", 0.5, 0.5, 0.1728], ["C", 0.6667, 0.8333, 0.1728], ["C", 0.5, 1.0, 0.1728], ["C", 0.6667, 0.3333, 0.1728], ["C", 0.8333, 0.6667, 0.1728], ["C", 0.8333, 0.1667, 0.1728], ["Si", 1.0, 0.5, 0.2129], ["Si", 0.1667, 0.8333, 0.2129], ["Si", 0.0, 0.0, 0.2129], ["Si", 0.1667, 0.3333, 0.2129], ["Si", 0.3333, 0.6667, 0.2129], ["Si", 0.3333, 0.1667, 0.2129], ["Si", 0.5, 0.5, 0.2129], ["Si", 0.6667, 0.8333, 0.2129], ["Si", 0.5, 1.0, 0.2129], ["Si", 0.6667, 0.3333, 0.2129], ["Si", 0.8333, 0.6667, 0.2129], ["Si", 0.8333, 0.1667, 0.2129], ["C", 0.1667, 0.6667, 0.2262], ["C", 0.3333, 0.0, 0.2262], ["C", 0.1667, 0.1667, 0.2262], ["C", 0.3333, 0.5, 0.2262], ["C", 0.5, 0.8333, 0.2262], ["C", 0.5, 0.3333, 0.2262], ["C", 0.6667, 0.6667, 0.2262], ["C", 0.8333, 0.0, 0.2262], ["C", 0.6667, 0.1667, 0.2262], ["C", 0.8333, 0.5, 0.2262], ["C", 0.0, 0.8333, 0.2262], ["C", 0.0, 0.3333, 0.2262], ["H", 0.1667, 0.6667, 0.2488], ["H", 0.3333, 0.0, 0.2488], ["H", 0.1667, 0.1667, 0.2488], ["H", 0.3333, 0.5, 0.2488], ["H", 0.5, 0.8333, 0.2488], ["H", 0.5, 0.3333, 0.2488], ["H", 0.6667, 0.6667, 0.2488], ["H", 0.8333, 0.0, 0.2488], ["H", 0.6667, 0.1667, 0.2488], ["H", 0.8333, 0.5, 0.2488], ["H", 0.0, 0.8333, 0.2488], ["H", 0.0, 0.3333, 0.2488], ["Ba", 0.4988, 0.1746, 0.7222], ["O", 0.7867, 0.6437, 0.6159], ["O", 0.0799, 0.6763, 0.822], ["O", 0.1908, 0.821, 0.6134], ["O", 0.8381, 0.5564, 0.9151], ["Ba", 0.2882, 0.8651, 0.8573], ["Ge", 0.15, 0.0743, 0.8412], ["O", 0.9837, 0.502, 0.965], ["O", 0.5233, 0.1802, 0.7833], ["O", 0.5919, 0.3717, 0.8779], ["O", 0.7428, 0.452, 0.8068], ["O", 0.5518, 0.8675, 0.8595], ["Ge", 0.5717, 0.3662, 0.7921], ["O", 0.4337, 0.5683, 0.8656], ["O", 0.5635, 0.1582, 0.6667], ["O", 0.0094, 0.6322, 0.7645], ["Ge", 0.0949, 0.5856, 0.7932], ["O", 0.3983, 0.8947, 0.8022], ["O", 0.4963, 0.4203, 0.7661], ["O", 0.7282, 0.907, 0.7153], ["O", 0.7558, 0.1703, 0.7086], ["O", 0.8324, 0.4304, 0.6651], ["Ge", 0.3372, 0.9913, 0.9497], ["Ge", 0.9019, 0.5099, 0.7379], ["O", 0.4686, 0.9212, 0.7028], ["Ge", 0.6461, 0.9882, 0.6951], ["O", 0.2644, 0.3467, 0.6626], ["O", 0.646, 0.8108, 0.9655], ["O", 0.4513, 0.3391, 0.8213], ["O", 0.2601, 0.1583, 0.7043], ["O", 0.0094, 0.0186, 0.6158], ["Ba", 0.1027, 0.3317, 0.8768], ["Ge", 0.4638, 0.7841, 0.7863], ["Ge", 0.9062, 0.6149, 0.6731], ["O", 0.7934, 0.6908, 0.6703], ["Ba", 0.2526, 0.3752, 0.789], ["O", 0.0839, 0.7186, 0.6604], ["Ge", 0.7238, 0.9078, 0.7544], ["O", 0.0427, 0.9096, 0.8579], ["O", 0.3134, 0.4506, 0.7218], ["Ba", 0.6487, 0.0815, 0.8961], ["O", 0.5073, 0.987, 0.6138], ["Ba", 0.272, 0.6734, 0.718], ["O", 0.2167, 0.5667, 0.6577], ["O", 0.3344, 0.1463, 0.9656], ["Ba", 0.8578, 0.5017, 0.8626], ["O", 0.8379, 0.6667, 0.9667], ["O", 0.8122, 0.808, 0.759], ["Ba", 0.8845, 0.753, 0.808], ["Ba", 0.2056, 0.0334, 0.649], ["Ba", 0.8651, 0.833, 0.9017], ["O", 0.3585, 0.1785, 0.6133], ["Ge", 0.9898, 0.1538, 0.9501], ["O", 0.8544, 0.2709, 0.8667], ["Ge", 0.6568, 0.9806, 0.627], ["O", 0.369, 0.0255, 0.9146], ["O", 0.8409, 0.1623, 0.9649], ["O", 0.6822, 0.3609, 0.9637], ["O", 0.5048, 0.52, 0.9654], ["Ba", 0.453, 0.3302, 0.9227], ["O", 0.2922, 0.1792, 0.8661], ["Ge", 0.8421, 0.5206, 0.9499], ["Ge", 0.3519, 0.0188, 0.7879], ["Ge", 0.4751, 0.2588, 0.8524], ["O", 0.3402, 0.6712, 0.966], ["Ge", 0.9181, 0.2206, 0.7265], ["O", 0.8055, 0.1398, 0.6125], ["O", 0.0241, 0.4028, 0.7984], ["O", 0.2221, 0.0246, 0.8107], ["O", 0.7313, 0.7357, 0.8512], ["O", 0.7159, 0.9922, 0.6614], ["Ge", 0.6469, 0.3187, 0.6497], ["O", 0.5191, 0.7617, 0.7514], ["O", 0.5789, 0.4313, 0.6592], ["O", 0.1803, 0.8463, 0.9649], ["O", 0.2266, 0.6343, 0.8865], ["O", 0.9938, 0.0031, 0.9655], ["O", 0.5078, 0.6354, 0.6578], ["O", 0.4904, 0.6728, 0.811], ["Ge", 0.4828, 0.6648, 0.9483], ["O", 0.5168, 0.1245, 0.846], ["Ge", 0.2383, 0.307, 0.6989], ["O", 0.0163, 0.5162, 0.6141], ["Ba", 0.6032, 0.5896, 0.7223], ["O", 0.5351, 0.7766, 0.9159], ["O", 0.72, 0.4189, 0.7385], ["Ge", 0.3865, 0.6416, 0.8948], ["O", 0.1927, 0.3719, 0.6141], ["O", 0.0392, 0.2126, 0.702], ["O", 0.3266, 0.6623, 0.6127], ["O", 0.0801, 0.1794, 0.8297], ["O", 0.4886, 0.513, 0.6134], ["Ba", 0.9809, 0.2847, 0.6509], ["Ge", 0.337, 0.5102, 0.6385], ["O", 0.8926, 0.1048, 0.7547], ["Ge", 0.5648, 0.7225, 0.8458], ["O", 0.9931, 0.4092, 0.7319], ["Ba", 0.0453, 0.9298, 0.7293], ["O", 0.6623, 0.8324, 0.6124], ["O", 0.2695, 0.6399, 0.7774], ["O", 0.9687, 0.1229, 0.9146], ["O", 0.1465, 0.3074, 0.9644], ["O", 0.66, 0.9425, 0.7868], ["O", 0.4907, 0.9991, 0.9658], ["Ba", 0.7714, 0.188, 0.8153], ["O", 0.3634, 0.5162, 0.9221], ["Ge", 0.6445, 0.6033, 0.6418], ["Ge", 0.1657, 0.6616, 0.6321], ["O", 0.684, 0.3301, 0.6138], ["O", 0.2741, 0.9725, 0.7547], ["O", 0.9595, 0.6439, 0.71]]}, "definitions": "The barrier for holes is the channel's valence edge less the insulator's, and that for electrons is the insulator's conduction edge less the channel's. By our own rule, the glass's valence edge passes over one filled level for every 20 anions, which in oxides usually puts it 0.2 to 0.7 eV under the highest, and with nitrogen can put it further. Its conduction edge passes over up to as many empty levels that are spread over fewer than ten atoms.", "run_times": ["r²SCAN and HSE06 on the channel's crystal (8 atoms): 8 s on 16 vCPUs (Intel Xeon).", "melt, quench and vibrations of the glass with PET-MAD, 6 runs (104 atoms): 1,744 to 1,913 s each on 4 vCPUs (AMD EPYC).", "r²SCAN relaxation of the glass in the DFT code, 6 runs (104 atoms): 133 to 1,072 s each on 16 vCPUs (AMD EPYC, Intel Xeon).", "levels of the glass in the DFT code, once with HSE06 and twice with dielectric-dependent PBE0, 6 runs (104 atoms): 379 to 655 s each on 16 vCPUs (AMD EPYC, Intel Xeon).", "melt and quench of the insulator on the channel with PET-MAD, 10 runs (279 atoms): 696 to 2,069 s each on 16 vCPUs (AMD EPYC, Intel Xeon).", "r²SCAN relaxation of the stack in the DFT code, 10 runs (375 atoms): 301 to 569 s each on 16 vCPUs (AMD EPYC, Intel Xeon)."]}